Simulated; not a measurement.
{"formula": "Ni3VTe2S2", "space_group": "Cmm2", "property": "magnetocrystalline anisotropy and orbital moments", "method": {"name": "r²SCAN with spin–orbit coupling, in the projected form, by second variation, summed by tetrahedra, without the spins' canting", "program": "dft", "known_error": "On 20 ferromagnetic metals in our tests, given their measured structures and orders, it had the measured easy direction for 16 and the anisotropy constant within a factor of two for 10, but another order can reverse its sign. r²SCAN has no unique form for spins that can tilt. On 60 random magnets with small cells, in the DFT code but with smearing, older PAW data and coarser k-meshes, the spin–orbit part in its multicollinear form, which we trust less, differed from the projected form's by a median of 21%, and had the other sign for 6."}, "notes": ["The anisotropy is for 0 K, and includes the dipolar energy. We haven't tested the orbital moments against measurements.", "An element's sites are numbered as they come in the structure.", "The remaining notes are on the crystal's structure and ground state.", "Without a U, r²SCAN can turn an insulating sulfide or selenide with moments into a metal, as r²SCAN did GaV₄S₈ in our tests, though most such metals had no gap in HSE06 either."], "caution": "The crystal's structure or ground state is in some doubt; see the notes after the results.", "structure": {"cell": {"a": 7.646, "b": 7.784, "c": 5.462}, "sites": [["Ni", "2a", 0, 0, 0], ["Ni", "4c", 0.25, 0.25, 0.444], ["V", "2a", 0, 0, 0.4819], ["Te", "4e", 0, 0.2685, 0.7445], ["S", "4d", 0.2317, 0, 0.2456]], "relaxed_in": "r²SCAN", "starting_structure": "a calculated one from the Open Quantum Materials Database"}, "values": {"anisotropy_constant_MJ_per_m3": 0.3, "anisotropy_energy_meV_per_magnetic_atom": 0.1, "easy_axis": "c", "hard_axis": "b", "direction_is_clear_of_the_k_point_error": true, "spin_magnetisation_T": 0.16, "orbital_moments_μB": {"spins along c": {"Ni1": 0.044, "Ni2": 0.043, "V": -0.01, "Te": 0.002}, "spins along a": {"Ni1": 0.041, "Ni2": 0.038, "V": -0.018, "Te": 0.004}}}, "ground_state": {"method": "r²SCAN", "program": "dft", "energy_above_hull_meV_per_atom": 86, "magnetic_order": "ferromagnetic", "kind_of_order_is_decided_in_this_method": false}, "notes_on_the_results": {"notes": ["Spin–orbit coupling is added to the collinear state by second variation. In r²SCAN the spin moments within atomic spheres are Ni1 0.51, Ni2 0.49, V 0.22, Te 0.05, S 0.05 μB.", "The easiest direction is c. Spins along a cost 0.100 meV per magnetic atom more, and along b, the hardest, 0.192. The barrier between the first two is K = 0.295 MJ/m³, to within about 0.044 from the k-points and how they are summed.", "In meV per magnetic atom, the energy along a less that along c is made of +0.114 from spin–orbit coupling in second variation with smearing, −0.015 from removing the smearing and +0.000 from the dipolar fields between the atoms (without a sample's shape). Half the change in each element's spin–orbit energy is Ni +0.177, V +0.016, Te −0.061, S −0.020. That splits what two elements cause together equally between them, and would add up to the first part if second order were exact.", "Orbital moments are means over a site's atoms, projected on orthogonalised (Löwdin) atomic orbitals, in second variation, and positive where parallel to the atom's spin.", "The anisotropy field 2|K|/M would be 4.7 T and the hardness 3.90, but no field, magnetic hardness or energy product is given as a value where μ₀M is under 0.2 T.", "The dipolar part is summed over the spin density of the run without spin–orbit coupling. It leaves out each atom's field on itself, taking an atom to be all the points that lie nearest to it.", "In its projected form, r²SCAN sees the spin density only along the direction that is being tested, so a tilt of the spins away from that direction has no exchange field. Symmetry lets the spins cant when they lie along some of these directions. The projected form leaves out the energy of that canting, which can exceed the whole anisotropy, and reverse its sign.", "The finest k-mesh has 6,750 points. The directions' energies are summed on it by tetrahedra, which have no smearing but converge more slowly with the k-mesh. The density, the spin and orbital moments and the elements' shares have a Gaussian smearing of 0.1 eV. The PAW data and the cutoff, of 528 eV, are the defaults of the DFT code.", "The remaining notes are on the crystal's structure and ground state.", "The magnetic order is undecided, since the lowest states are too close to rank with confidence. DFT often gives a metal weak moments that the real one lacks, so this one's may not be real."]}, "run_times": {"this_property": ["r²SCAN single point (8 atoms, 250 k-points, spin-polarised): 48 s on 4 vCPUs (Intel Xeon).", "NumPy and SciPy, dipolar sum over the spin density: 6 s on 4 vCPUs (Intel Xeon).", "r²SCAN single point with force-theorem magnetic anisotropy, continued from the converged state, 2 runs (8 atoms, 250 k-points, spin-polarised): 4.7 min (2,000-point k-mesh for the non-self-consistent bands) and 11 min (6,750-point k-mesh for the non-self-consistent bands) on 4 vCPUs (Intel Xeon).", "Together these used 67 vCPU-minutes."]}}